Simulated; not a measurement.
{"formula": "Au3InSn", "space_group": "Pmmn", "property": "band gap", "method": {"name": "HSE06, without phonons or spin–orbit coupling", "program": "dft", "known_error": "In our tests HSE06 closed several narrow gaps, of up to 0.3 eV, and an optical one of 0.75 eV. A zero can also be false where the real crystal has a lower symmetry."}, "structure": {"origin_choice": 2, "cell": {"a": 3.899, "b": 5.632, "c": 9.681}, "sites": [["Au", "2a", 0.25, 0.25, 0.1194], ["Au", "4e", 0.25, 0.0026, 0.7027], ["In", "2a", 0.25, 0.25, 0.4531], ["Sn", "2b", 0.25, 0.75, 0.0937]], "relaxed_in": "r²SCAN", "starting_structure": "a calculated one from the Alexandria database"}, "values": {"band_gap_eV": 0.0, "band_gap_with_spin_orbit_eV": null}, "ground_state": {"method": "r²SCAN", "program": "dft", "energy_above_hull_meV_per_atom": 26, "band_gap_eV": 0.0, "band_gap_with_spin_orbit_eV": 0.0, "magnetic_order": "none"}, "notes_on_the_results": {"notes": ["HSE06 with spin–orbit coupling wasn't run, since so plain a metal would have no gap with it either."]}, "run_times": {"this_property": ["HSE06 single point with band energies (10 atoms, 105 k-points, bands at 9 k-points): 48 s on 16 vCPUs (AMD EPYC)."]}}